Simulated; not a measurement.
{"formula": "KIn5Cl6", "space_group": "C2/m", "property": "orbital make-up of the electronic states", "method": {"name": "r²SCAN+rVV10, with Löwdin's projections of the states", "program": "our DFT code", "known_error": "In our tests on 61 crystals, our DFT code and VASP agreed within 0.05 eV on a centre and 1 point on a share nine times in ten, but another choice of orbitals often changes a share by 10 to 60% of itself, and typically moves a centre by 0.1 eV, or by 0.3 for an early metal's d and 0.7 for a metal's p."}, "notes": ["Our DFT code projects the states on free atoms' orbitals, made orthogonal by Löwdin's method, and our own script averages over energy, so counts and shares are approximate.", "A shell's centre is the mean energy of the middle 80% of its filled states, over all its element's atoms, and its marks are the means around their 10% and 90% points. Its count includes its share of the bonds, so a formally empty shell has one too.", "Energies are from the valence-band top, and states are counted down to −17 eV. A shell may have gaps between its marks, so its centre is a mean and needn't be a level. Weight in a distant band can pull a mark far out, and the centre too.", "The shares of the highest filled and the lowest empty state are means over any states that are degenerate with them. Those within 0.3 eV can differ, since a flatter band nearby can outweigh that state.", "The rest of the states lies in shells that aren't named, such as most elements' outer s, or in no orbital, as between the atoms. Most metals' empty p shells aren't projected on, so their neighbours' counts and shares take in part of that weight.", "These states are calculated without spin–orbit coupling, which would split In 5p.", "The remaining notes are on the crystal's structure and ground state.", "The gap of a halide in r²SCAN+rVV10 is typically 25 to 35% too narrow, by our tests."], "caution": "The crystal's structure or ground state is in some doubt; see the notes after the results.", "values": {"filled_shells": {"K 3p": {"electrons_per_atom": 6.0, "centre_eV": -13.22, "lower_mark_eV": -13.3, "upper_mark_eV": -13.2}, "In 5s": {"electrons_per_atom": 1.8, "centre_eV": -3.05, "lower_mark_eV": -5.6, "upper_mark_eV": -0.5}, "In 5p": {"electrons_per_atom": 0.9, "centre_eV": null, "lower_mark_eV": null, "upper_mark_eV": -1.4}, "Cl 3p": {"electrons_per_atom": 5.5, "centre_eV": -3.43, "lower_mark_eV": -5.0, "upper_mark_eV": -1.9}}, "shares_within_0.3_eV_of_the_valence_band_top_percent": {"In 5s": 58, "Cl 3p": 36, "In 5p": 4, "the rest": 2}, "shares_within_0.3_eV_of_the_conduction_band_bottom_percent": {"In 5p": 81, "Cl 3p": 6, "In 5s": 2, "the rest": 11}, "shares_of_the_highest_filled_state_percent": {"In 5s": 60, "Cl 3p": 35, "In 5p": 2, "the rest": 3}, "shares_of_the_lowest_empty_state_percent": {"In 5p": 82, "Cl 3p": 6, "the rest": 12}}, "structure": {"cell": {"a": 7.9, "b": 11.594, "c": 7.892, "beta": 100.39}, "sites": [["K", "2a", 0, 0, 0], ["In", "2d", 0, 0.5, 0.5], ["In", "4g", 0, 0.3523, 0], ["In", "4h", 0, 0.1957, 0.5], ["Cl", "4i", 0.185, 0, 0.6735], ["Cl", "8j", 0.2104, 0.1808, 0.2076]], "relaxed_in": "r²SCAN+rVV10", "starting_structure": "a calculated one from the Alexandria database"}, "ground_state": {"method": "r²SCAN+rVV10", "program": "our DFT code", "energy_above_hull_meV_per_atom": 76, "magnetic_order": "none"}, "notes_on_the_results": {"notes": ["Part of In 5p lies far down, among the s bands, which pull its lower mark down to −15.7 eV, and can pull its centre too, which comes out at −5.07 eV, so neither is given as a value.", "The highest energy at which K 3p holds most of the states is −13.14 eV, and the next band begins 7.00 eV above that.", "The remaining notes are on the crystal's structure and ground state.", "The crystal's relaxation moved far from the starting structure."]}, "run_times": {"this_property": ["Our DFT code, r²SCAN+rVV10 single point with density of states (12 atoms, 4×4×4 k-mesh, 567-point k-mesh for the density of states): 45 s on 16 vCPUs (Intel Xeon)."]}}